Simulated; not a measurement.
{"formula": "CaHfNi2", "space_group": "P4/mmm", "property": "orbital make-up of the electronic states", "method": {"name": "r²SCAN, with Löwdin's projections of the states", "program": "our DFT code", "known_error": "In our tests on 61 crystals, our DFT code and VASP agreed within 0.05 eV on a centre and 1 point on a share nine times in ten, but another choice of orbitals often changes a share by 10 to 60% of itself, and typically moves a centre by 0.1 eV, or by 0.3 for an early metal's d and 0.7 for a metal's p."}, "notes": ["Our DFT code projects the states on free atoms' orbitals, made orthogonal by Löwdin's method, and our own script averages over energy, so counts and shares are approximate.", "A shell's centre is the mean energy of the middle 80% of its filled states, over all its element's atoms, and its marks are the means around their 10% and 90% points. Its count includes its share of the bonds, so a formally empty shell has one too.", "Energies are from the Fermi level, and states are counted down to −12 eV, or −17 for Hf 5d. A shell may have gaps between its marks, so its centre is a mean and needn't be a level. Weight in a distant band can pull a mark far out, and the centre too.", "Densities of states are of both spins, and are converged to about 5%, except beside narrow peaks and in dips. Those at the Fermi level are averaged over about 0.1 eV, so beside a steep edge they take in its tail.", "The rest of the states lies in shells that aren't named, such as most elements' outer s, or in no orbital, as between the atoms. Most metals' empty p shells aren't projected on, so their neighbours' counts and shares take in part of that weight.", "The empty d shell of Ca is projected on for the shares, and not for the counts.", "The d shell of Ca is wide enough to take in part of the neighbours' states, so its weight at the Fermi level can be too high.", "These states are calculated without spin–orbit coupling, which would split Hf 5d."], "values": {"filled_shells": {"Hf 5d": {"electrons_per_atom": 3.3, "centre_eV": -2.58, "lower_mark_eV": -4.1, "upper_mark_eV": -0.5}, "Ni 3d": {"electrons_per_atom": 8.9, "centre_eV": -1.91, "lower_mark_eV": -2.9, "upper_mark_eV": -1.0}}, "states_at_the_fermi_level_per_eV_per_atom": 0.59, "mean_states_per_eV_per_atom_in_ranges_from_the_fermi_level": {"−1.5 to 0 eV": 1.15, "−0.3 to 0 eV": 0.69, "0 to 0.3 eV": 0.55, "0 to 1.5 eV": 0.63}, "shares_at_the_fermi_level_percent": {"Ni 3d": 32, "Hf 5d": 30, "Ca 3d": 16, "the rest": 22}, "states_at_the_fermi_level_per_eV_per_atom_of_its_element": {"Ca 3d": 0.39, "Hf 5d": 0.7, "Ni 3d": 0.38}}, "structure": {"cell": {"a": 3.231, "c": 6.857}, "sites": [["Ca", "1a", 0, 0, 0], ["Hf", "1b", 0, 0, 0.5], ["Ni", "2h", 0.5, 0.5, 0.3065]], "relaxed_in": "r²SCAN", "starting_structure": "a calculated one from the Alexandria database"}, "ground_state": {"method": "r²SCAN", "program": "our DFT code", "energy_above_hull_meV_per_atom": 114, "magnetic_order": "none"}, "notes_on_the_results": {"notes": ["Within 1.5 eV of the Fermi level the density of states, per eV and atom and averaged over about 0.1 eV, is highest (3.18) at −1.40 eV. It stays above half of that from −2.63 to −1.23 eV, which reaches beyond those 1.5 eV. Within 1.5 eV of the Fermi level it is lowest (0.54) at +0.15 eV."]}, "run_times": {"this_property": ["Our DFT code, r²SCAN single point with density of states, 2 runs (4 atoms, 605 k-points, 4,000-point k-mesh for the density of states): 41 to 42 s each on 4 vCPUs (Intel Xeon).", "Of these, the runs added for the analysis of the shells (methods run: r²SCAN) used 2.7 vCPU-minutes.", "Of these, the runs added for the analysis of the Fermi level (methods run: r²SCAN) used 2.8 vCPU-minutes.", "A calculation may also rest on runs that weren't added for it."]}}